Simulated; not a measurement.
{"formula": "NiRh2ZnC", "space_group": "P4/mmm", "property": "plasma frequency and Fermi velocity", "method": {"name": "r²SCAN", "program": "The DFT code and BoltzTraP2 26.3.1", "known_error": "In our tests on 28 metals, its plasma frequencies missed the measured ones by 13% in the median and were mostly too high, most of all in the magnets Fe and FeSn, at 1.7 and 2.6 times the measured."}, "notes": ["BoltzTraP2 interpolated the bands from 1950 irreducible k-points. The sums over the Fermi surface are at 300 K, without spin–orbit coupling. The plasma frequency is Drude's, unscreened. All electrons are taken to have one mean free path λ, which isn't calculated. Correlations that make electrons heavier are left out."], "structure": {"cell": {"a": 4.015, "c": 3.715}, "sites": [["Ni", "1a", 0, 0, 0], ["Rh", "2e", 0, 0.5, 0.5], ["Zn", "1c", 0.5, 0.5, 0], ["C", "1b", 0, 0, 0.5]], "relaxed_in": "r²SCAN", "starting_structure": "a calculated one from the Alexandria database"}, "values": {"plasma_frequency_eV": 2.21, "rms_fermi_velocity_1e5_m_per_s": 4.4, "resistivity_times_mean_free_path_1e-16_ohm_m2": 47.5, "lowest_plasma_frequency_eV": 2.04, "highest_plasma_frequency_eV": 2.53, "resistivity_times_mean_free_path_along_best_axis_1e-16_ohm_m2": 42.6, "resistivity_times_mean_free_path_along_worst_axis_1e-16_ohm_m2": 50.3}, "ground_state": {"method": "r²SCAN", "program": "dft", "energy_above_hull_meV_per_atom": 52, "magnetic_order": "none"}, "notes_on_the_results": {"notes": ["The plasma frequency is 2.04 eV in the ab plane and 2.53 along c, with a root mean square of 2.21. On their own k-mesh, these sums have 0.12 states per eV and atom at the Fermi level.", "The resistivity times λ is 50.3 × 10⁻¹⁶ Ω m² in the ab plane and 42.6 along c, with a harmonic mean of 47.5."]}, "run_times": {"this_property": ["r²SCAN single point with band energies, 6 runs (5 atoms, 686 k-points): from 8 s (bands at 125 k-points) to 16 s (bands at 729 k-points) on 4 vCPUs (AMD EPYC), summing to 72 s.", "r²SCAN single point with band energies (5 atoms, 686 k-points, bands at 1,950 k-points): 9 s on 16 vCPUs (AMD EPYC).", "BoltzTraP2, band interpolation and Boltzmann transport, 4 runs (5 atoms, 4 bands): from 5 s (125 irreducible k-points) to 35 s (1,950 irreducible k-points) on 4 vCPUs (AMD EPYC), summing to 54 s.", "Together these used 11 vCPU-minutes."]}}